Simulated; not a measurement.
{"reaction": "[Cu(H₂O)₆]²⁺ + C₄H₄O₅²⁻ ⇌ [Cu(C₄H₄O₅)(H₂O)₅] + H₂O", "what": "Binding of C₄H₄O₅²⁻, to give Cu(II) with 1 × L-malate, at a net charge of 0", "ligand": {"name": "L-malate", "as_a_neutral_molecule": "C₄H₆O₅", "SMILES_without_its_movable_protons,_and_with_its_donors_numbered": "[O-:1][C@@H](CC([O-:4])=[O:5])C([O-:2])=[O:3]"}, "about": "An equilibrium in water at 25 °C and infinite dilution, of the sort that decides what wet etches, cleans and polishes dissolve and keep in solution. A complex here has one central atom, and is given in its lowest form found, with whatever number of bound waters that has. Ions and ligands are crossed to fill series, so many of these species would really precipitate, polymerise or react further, or form too slowly to be seen, and none of that is considered.", "series": ["Binding of C₄H₄O₅²⁻, to give M(II) with 1 × L-malate, at a net charge of 0", "Binding of L, with a charge of −2, to give Cu(II) with 1 × L, at a net charge of 0", "Binding of C₄H₄O₅²⁻, to give Cu(II) with n × L-malate, at a net charge of +2 − 2n"], "method": {"solvent": "There are two models of the water, both inside a continuum. The fuller one gives each solute 12 explicit outer waters, beyond any that are bound to its centre. The other has no outer waters. The continuum has no hydrogen bonds, and hydrates small or highly charged ions too weakly, so without outer waters a reaction that neutralises charge is often too favourable by many powers of ten.", "structures": "The learned potential OrbMol-v2, with a cheap continuum and corrections from DFT, searched the number of bound waters, the donors, the protons' places, the shape and the conformation. The lowest forms were then relaxed in B3LYP-D4 by PySCF, in C-PCM water with SMD's radii, with def2-SVP on H to F, def2-TZVP on heavier atoms (less the main groups' f functions), and diffuse functions on N, chalcogens and halogens. They were ranked by their free energy in ωB97M-V, the main method, less 8 kJ/mol for each bound water, which is our estimate of its gain from outer waters. The lowest was given outer waters, as were any close second and any likely form with one or two more bound waters, which may last only among outer ones. The lowest of those was then taken, by that method and the potential's vibrations, or by DFT's own where those were in doubt. It's used in every method. The model with no outer waters uses the form from which that cluster was begun, which needn't be its own lowest. Except under its clusters, a species is described below as it is with no outer waters.", "outer_waters": "The learned potential searched about 250 arrangements of the outer waters on that form, and B3LYP-D4 relaxed the whole of the likeliest cluster in which the solute keeps its protons and ligands. Its vibrations are from one-sided differences of DFT's forces, less the potential's estimate of their anharmonic error. A solute X has the chemical potential of X(H₂O)₁₂, less that of (H₂O)₁₂ at a twelfth of the liquid's concentration. One minimum so stands for the liquid's many arrangements. Bound waters may come off as it relaxes, which leaves more than 12 outer ones, and those further ones are subtracted at water's own chemical potential. The solute's conformation isn't searched again among the waters, so it may keep an inner hydrogen bond that they would really open. A free ligand, or an ion with only water's ligands, usually has the mean of two or three independent searches. Any CCSD(T) value with outer waters is ωB97M-V's, plus what CCSD(T) changes in the reaction without them, in which each proton is for this counted as H₃O⁺ less H₂O. There is none if a species has another form among the waters.", "free_energies": "All methods share the terms for nuclear motion: a rigid rotor with B3LYP-D4's unscaled harmonic vibrations, from differences of its forces, with Grimme's free-rotor entropy for modes under about 100 cm⁻¹. Small imaginary wavenumbers, which waters' nearly free turns often give, count as real. The terms include the spin's multiplicity and the symmetry number, which for a complex and its clusters is that of its donors on the nearest ideal polyhedron, halved if it's chiral and its ligand isn't. A linear complex has the whole molecule's, if that is larger. Other forms, conformers and orbital degeneracy aren't counted. Solutes are at 1 mol/L, and water is the pure liquid.", "energies": "Final energies are single points by PySCF, in the def2-TZVPD basis with density fitting, in SMD's continuum of water at 25 °C, with SMD18's radii for Br and I and at least 2 Å for each metal. Elements past Kr have def2's scalar-relativistic core potentials, and there is no other relativity, no spin–orbit coupling and no counterpoise correction. The second continuum is C-PCM, with 1.2 times the van der Waals radii (1.32 Å for H, and at least 2.4 Å for metals) and no surface tensions. The values in a vacuum are on the same structures. There most ions with two or more negative charges don't bind their last electrons, which only the basis holds in. Open shells are unrestricted. Several fillings of the centre's open shell were tried where its levels lie close.", "water": "With outer waters, a water molecule's chemical potential is the step from (H₂O)₁₂ to (H₂O)₁₃, by the means of about 16 searches of each. Without them, it's that of one molecule in the continuum, at 55.34 mol/L.", "properties": "Charges, spins and Wiberg's bond orders are of ωB97M-V's orbitals in SMD, in intrinsic atomic orbitals that are built on the free atoms' Hartree–Fock orbitals. The frontier levels are that calculation's too, where the lowest empty one is often a diffuse state, and the dipole is about the centre of mass.", "tests": "Of 464 species that were searched again with twice the starts, 13 came out over 14 kJ/mol lower with outer waters, which is 2.5 powers of ten in a constant, and 13 as much higher. The largest fall was 25 kJ/mol. Of 925 searches of outer waters on ions that had several, 1 ended over 25 kJ/mol above their middle one, or the lower of two. Such a stray is left out, but wouldn't be noticed in a complex with a ligand, which nearly always has only one. In 189 reactions with no outer waters, ωB97M-V/def2-QZVPPD was 2.9 kJ/mol from the main method on average (4.2% of their free energies' mean size). In 189 reactions with no outer waters, ωB97M-V by Psi4 was 0.9 kJ/mol from the main method on average (1.3% of their free energies' mean size).", "runs": "The runs below include those on rival forms, whose warnings needn't apply to the forms that are used."}, "results": [{"model": "with 12 outer waters", "equation": "[Cu(H₂O)₆]²⁺ + C₄H₄O₅²⁻ ⇌ [Cu(C₄H₄O₅)(H₂O)₅] + H₂O", "known_error": "Against 553 binding constants that were measured, or follow from measured constants, ωB97M-V's values with 12 outer waters were 2.5 powers of ten off on average (50% of their mean size), with a mean error of +1.8. The other methods' average misses were: PBE0-D3(BJ) 3.3, r²SCAN-D4 2.9, CCSD(T) 2.5 (on 131). Between like-charged cases that differ only in the ion or the ligand, the 2741 changes were off by 67% of their measured mean size, and 92% of the 1754 of a power of ten or more had the right sign. Within one oxidation state, the 2708 changes were off by 67% of their measured mean size, and 92% of the 1736 of a power of ten or more had the right sign. The check of ωB97M-V, whose marks were 2 powers of ten, 50% and 85%, was missed. For the 80 with a ligand that we class, like this one, as binding by three or more donors, the mean error was +6.2, with a standard deviation of 4.0. For the 77 with this case's charges, the mean error was +2.1, with a standard deviation of 2.1. For the 59 with this ion, the mean error was +2.8, with a standard deviation of 2.0. Too few have this ligand to give an error for those.", "scatter": "Independent searches of one solute's outer waters scatter by about 6 kJ/mol, which here is a standard deviation of about 1.3 in the value.", "log₁₀ K of binding": {"ωB97M-V": 8.4, "PBE0-D3(BJ)": 8.6, "r²SCAN-D4": 9.2}, "agreement": "The 3 methods agree in sign, and span 0.8, or 10% of ωB97M-V's value. They share the structures and the model of the water, whose errors aren't in that spread."}, {"model": "with no outer waters", "equation": "[Cu(H₂O)₆]²⁺ + C₄H₄O₅²⁻ ⇌ [Cu(C₄H₄O₅)(H₂O)₅] + H₂O", "known_error": "Against 553 binding constants that were measured, or follow from measured constants, ωB97M-V's values with no outer waters were 9.3 powers of ten off on average (185% of their mean size), with a mean error of +9.3. The other methods' average misses were: PBE0-D3(BJ) 10.0, r²SCAN-D4 10.1, LC-ωPBE-D3(BJ) 10.4, CCSD(T) 9.1 (on 188). Between like-charged cases that differ only in the ion or the ligand, the 2741 changes were off by 121% of their measured mean size, and 93% of the 1754 of a power of ten or more had the right sign. Within one oxidation state, the 2708 changes were off by 120% of their measured mean size, and 93% of the 1736 of a power of ten or more had the right sign. The check of ωB97M-V, whose marks were 2 powers of ten, 50% and 85%, was missed. For the 80 with a ligand that we class, like this one, as binding by three or more donors, the mean error was +16.8, with a standard deviation of 9.9. For the 77 with this case's charges, the mean error was +10.2, with a standard deviation of 3.4. For the 59 with this ion, the mean error was +9.6, with a standard deviation of 5.4. Too few have this ligand to give an error for those.", "log₁₀ K of binding": {"ωB97M-V": 13.7, "PBE0-D3(BJ)": 14.3, "r²SCAN-D4": 16.0, "LC-ωPBE-D3(BJ)": 13.6}, "agreement": "The 4 methods agree in sign, and span 2.4, or 18% of ωB97M-V's value. They share the structures and the model of the water, whose errors aren't in that spread.", "in_another_continuum": {"ωB97M-V in C-PCM": 21.3}}], "free_energy's_parts_kJ_per_mol": {"ωB97M-V energy in a vacuum": -1598.7, "ωB97M-V SMD solvation": 1485.2, "B3LYP-D4 nuclear motion, with spin and symmetry": 35.6, "total with no outer waters": -78.0, "ωB97M-V change to the model with outer waters": 29.9, "total with 12 outer waters": -48.1}, "species": [{"species": "[Cu(H₂O)₆]²⁺", "spin": "doublet", "spins_tried": ["doublet"], "ωB97M-V_⟨S²⟩": 0.751, "coordination_number": 6, "shape": "octahedral", "bonds_to_the_centre": [{"donor": "H₂O", "B3LYP-D4_lengths_Å": [2.022, 2.025, 2.027, 2.028, 2.302, 2.309], "ωB97M-V_bond_orders": [0.18, 0.18, 0.18, 0.18, 0.07, 0.07]}], "ωB97M-V_charges_e": {"Cu": 1.49, "H₂O, on average": 0.09}, "ωB97M-V_spin_on_the_centre": 0.81, "most_positive_proton": {"on": "O", "ωB97M-V_charge_e": 0.442, "B3LYP-D4_bond_length_Å": 0.973}, "ωB97M-V_levels_eV": {"highest filled": -11.1, "lowest empty": -1.126}, "ωB97M-V_dipole_D": 3.8, "ωB97M-V_SMD_solvation_energy_kJ_per_mol": -919.8, "B3LYP-D4_zero_point_energy_kJ_per_mol": 385.2, "B3LYP-D4_symmetric_stretch_of_the_bonds_to_the_centre_cm⁻¹": 373, "symmetry_number": 24, "searched": {"relaxations by the learned potential": 264, "constitutions ranked by DFT": 8, "forms that DFT began to relax": 6}, "other_forms": [{"form": "[Cu(H₂O)₅]²⁺", "spin": "doublet", "shape": "square pyramidal", "donors": {"H₂O": 5}, "free_energy_above_it_with_no_outer_waters_kJ_per_mol": {"ωB97M-V": 5.5, "PBE0-D3(BJ)": 2.9, "r²SCAN-D4": 5.8, "LC-ωPBE-D3(BJ)": -0.2}}, {"form": "[Cu(H₂O)₄]²⁺", "spin": "doublet", "shape": "square planar", "donors": {"H₂O": 4}, "free_energy_above_it_with_no_outer_waters_kJ_per_mol": {"ωB97M-V": 33.1, "PBE0-D3(BJ)": 29.0, "r²SCAN-D4": 35.6, "LC-ωPBE-D3(BJ)": 23.6}}], "its_clusters_with_outer_waters": [{"hydrogen_bonds_given_to_the_outer_waters": 12, "hydrogen_bonds_taken_from_them": 5, "ωB97M-V_charge_on_them_e": 0.58, "B3LYP-D4_bonds_to_the_centre_Å": {"H₂O": [2.018, 2.023, 2.03, 2.035, 2.403, 2.435]}, "ωB97M-V_chemical_potential_less_that_with_no_outer_waters_kJ_per_mol": -25.5}, {"hydrogen_bonds_given_to_the_outer_waters": 12, "hydrogen_bonds_taken_from_them": 4, "ωB97M-V_charge_on_them_e": 0.6, "B3LYP-D4_bonds_to_the_centre_Å": {"H₂O": [1.963, 1.994, 2.066, 2.082, 2.33, 2.508]}, "ωB97M-V_chemical_potential_less_that_with_no_outer_waters_kJ_per_mol": -27.8}, {"hydrogen_bonds_given_to_the_outer_waters": 12, "hydrogen_bonds_taken_from_them": 4, "ωB97M-V_charge_on_them_e": 0.62, "B3LYP-D4_bonds_to_the_centre_Å": {"H₂O": [2.004, 2.019, 2.022, 2.033, 2.425, 2.428]}, "ωB97M-V_chemical_potential_less_that_with_no_outer_waters_kJ_per_mol": -25.9}]}, {"species": "C₄H₄O₅²⁻", "spin": "singlet", "the_ligands'_movable_protons_are_on": {"alcohol O": 1}, "most_positive_proton": {"on": "O", "ωB97M-V_charge_e": 0.385, "B3LYP-D4_bond_length_Å": 0.98}, "ωB97M-V_most_negative_donor's_charge_e": -0.79, "ωB97M-V_levels_eV": {"highest filled": -9.308, "lowest empty": 1.09}, "ωB97M-V_dipole_D": 3.15, "ωB97M-V_SMD_solvation_energy_kJ_per_mol": -828.4, "B3LYP-D4_zero_point_energy_kJ_per_mol": 221.4, "symmetry_number": 1, "searched": {"relaxations by the learned potential": 220, "constitutions ranked by DFT": 3, "forms that DFT began to relax": 3}, "its_clusters_with_outer_waters": [{"hydrogen_bonds_given_to_the_outer_waters": 0, "hydrogen_bonds_taken_from_them": 8, "ωB97M-V_charge_on_them_e": -0.61, "ωB97M-V_chemical_potential_less_that_with_no_outer_waters_kJ_per_mol": -26.5}, {"hydrogen_bonds_given_to_the_outer_waters": 0, "hydrogen_bonds_taken_from_them": 10, "ωB97M-V_charge_on_them_e": -0.67, "ωB97M-V_chemical_potential_less_that_with_no_outer_waters_kJ_per_mol": -29.2}, {"hydrogen_bonds_given_to_the_outer_waters": 0, "hydrogen_bonds_taken_from_them": 8, "ωB97M-V_charge_on_them_e": -0.6, "ωB97M-V_chemical_potential_less_that_with_no_outer_waters_kJ_per_mol": -18.8}]}, {"species": "[Cu(C₄H₄O₅)(H₂O)₅]", "spin": "doublet", "spins_tried": ["doublet"], "ωB97M-V_⟨S²⟩": 0.752, "coordination_number": 6, "shape": "octahedral", "opposite_each_other": ["H₂O and H₂O", "H₂O and H₂O", "H₂O and carboxyl O (like atom 4) of C₄H₄O₅"], "bonds_to_the_centre": [{"donor": "carboxyl O (like atom 4) of C₄H₄O₅", "B3LYP-D4_lengths_Å": [1.962], "ωB97M-V_bond_orders": [0.23]}, {"donor": "H₂O", "B3LYP-D4_lengths_Å": [2.025, 2.037, 2.046, 2.358, 2.384], "ωB97M-V_bond_orders": [0.19, 0.17, 0.16, 0.07, 0.07]}], "ωB97M-V_charges_e": {"Cu": 1.44, "C₄H₄O₅": -1.57, "H₂O, on average": 0.03}, "ωB97M-V_spin_on_the_centre": 0.79, "the_ligands'_movable_protons_are_on": {"alcohol O": 1}, "most_positive_proton": {"on": "O", "ωB97M-V_charge_e": 0.439, "B3LYP-D4_bond_length_Å": 0.972}, "ωB97M-V_levels_eV": {"highest filled": -9.866, "lowest empty": -0.633}, "ωB97M-V_dipole_D": 19.57, "ωB97M-V_SMD_solvation_energy_kJ_per_mol": -232.3, "B3LYP-D4_zero_point_energy_kJ_per_mol": 551.8, "symmetry_number": 4, "searched": {"relaxations by the learned potential": 264, "constitutions ranked by DFT": 32, "forms that DFT began to relax": 9}, "other_forms": [{"form": "[Cu(C₄H₄O₅)(H₂O)₃]", "spin": "doublet", "shape": "octahedral", "donors": {"alcohol OH of C₄H₄O₅": 1, "carboxyl O (like atom 4) of C₄H₄O₅": 1, "carboxyl O (like atom 2) of C₄H₄O₅": 1, "H₂O": 3}, "the_ligands'_movable_protons_are_on": {"alcohol O, bound to the centre": 1}, "free_energy_above_it_with_no_outer_waters_kJ_per_mol": {"ωB97M-V": -18.1, "PBE0-D3(BJ)": -16.0, "r²SCAN-D4": -13.5, "LC-ωPBE-D3(BJ)": -27.0}}, {"form": "[Cu(C₄H₄O₅)(H₂O)₂]", "spin": "doublet", "shape": "square pyramidal", "donors": {"alcohol OH of C₄H₄O₅": 1, "carboxyl O (like atom 4) of C₄H₄O₅": 1, "carboxyl O (like atom 2) of C₄H₄O₅": 1, "H₂O": 2}, "the_ligands'_movable_protons_are_on": {"alcohol O, bound to the centre": 1}, "free_energy_above_it_with_no_outer_waters_kJ_per_mol": {"ωB97M-V": -14.1, "PBE0-D3(BJ)": -15.5, "r²SCAN-D4": -11.0, "LC-ωPBE-D3(BJ)": -29.3}}], "B3LYP-D4_harmonic_wavenumbers_cm⁻¹": "86i 39 53 56 60 76 90 100 106 114 135 142 151 153 166 188 203 212 215 243 263 277 286 305 317 338 364 376 379 393 412 439 440 458 510 514 546 612 627 648 656 668 703 720 832 870 901 920 960 1028 1043 1095 1197 1234 1322 1339 1353 1378 1439 1442 1559 1576 1577 1580 1598 1605 1606 2984 3024 3065 3124 3195 3407 3618 3734 3766 3783 3794 3808 3817 3844", "B3LYP-D4_atoms_Å": "Cu 0.000 0.000 0.000; O -3.019 3.010 -2.154; C -2.127 3.716 -1.301; C -2.423 3.432 0.175; C -1.853 2.127 0.707; O -1.491 1.264 -0.167; O -1.746 1.961 1.945; C -0.666 3.387 -1.671; O -0.488 2.671 -2.700; O 0.242 3.841 -0.930; H -2.257 4.801 -1.464; H -3.515 3.422 0.327; H -2.032 4.243 0.806; O 1.576 1.763 0.298; O -0.307 -0.206 1.991; O 1.618 -1.250 0.044; O 0.248 0.190 -2.013; O -1.367 -1.883 -0.384; H 2.429 -0.755 0.253; H -1.064 -2.422 -1.132; H 1.163 0.025 -2.290; H 1.169 2.552 -0.134; H 0.511 -0.102 2.504; H -2.443 2.560 -2.804; H 0.030 1.116 -2.317; H 1.643 1.998 1.235; H 1.551 -1.936 0.731; H -0.872 0.608 2.181; H -1.383 -2.495 0.368", "forms_compared_with_outer_waters": {"about": "Each is from its own search, and as DFT left it. Their free energies are by ωB97M-V and the learned potential's vibrations, and are unsure by about 10 kJ/mol. ", "forms": [{"form": "[Cu(C₄H₄O₅)(H₂O)₅]", "spin": "doublet", "shape": "octahedral", "donors": {"carboxyl O (like atom 4) of C₄H₄O₅": 1, "H₂O": 5}, "the_ligands'_movable_protons_are_on": {"alcohol O": 1}, "free_energy_kJ_per_mol": 0}, {"form": "[Cu(C₄H₄O₅)(H₂O)₃]", "spin": "doublet", "shape": "octahedral", "donors": {"alcohol OH of C₄H₄O₅": 1, "carboxyl O (like atom 4) of C₄H₄O₅": 1, "carboxyl O (like atom 2) of C₄H₄O₅": 1, "H₂O": 3}, "the_ligands'_movable_protons_are_on": {"alcohol O, bound to the centre": 1}, "free_energy_kJ_per_mol": 4}]}, "its_clusters_with_outer_waters": [{"hydrogen_bonds_given_to_the_outer_waters": 7, "hydrogen_bonds_taken_from_them": 8, "ωB97M-V_charge_on_them_e": 0.0, "B3LYP-D4_bonds_to_the_centre_Å": {"carboxyl O (like atom 4) of C₄H₄O₅": [1.961], "H₂O": [1.999, 2.008, 2.027, 2.42, 2.565]}, "ωB97M-V_chemical_potential_less_that_with_no_outer_waters_kJ_per_mol": -30.4}], "the_first_cluster's_B3LYP-D4_atoms_Å": "Cu 0.000 0.000 0.000; O -2.975 2.820 -2.392; C -2.206 3.628 -1.505; C -2.581 3.355 -0.047; C -2.005 2.078 0.534; O -1.461 1.275 -0.286; O -2.077 1.874 1.776; C -0.706 3.433 -1.790; O -0.404 2.711 -2.786; O 0.124 3.999 -1.037; H -2.424 4.691 -1.713; H -3.679 3.311 0.039; H -2.259 4.189 0.591; O 1.519 2.037 0.353; O -0.197 -0.052 1.988; O 1.468 -1.368 0.084; O 0.312 0.153 -1.997; O -1.523 -1.873 -0.168; H 2.334 -0.956 0.311; H -1.531 -2.065 -1.134; H 1.288 0.099 -2.232; H 1.159 2.741 -0.229; H 0.667 0.120 2.454; H -2.326 2.406 -2.996; H 0.014 1.041 -2.311; H 1.519 2.429 1.255; H 1.229 -2.049 0.758; H -0.823 0.683 2.191; H -0.990 -2.572 0.263; O -0.954 3.889 3.223; H -1.391 4.082 4.066; H -1.492 3.188 2.782; O -4.854 4.292 -3.785; H -5.579 3.685 -3.997; H -4.198 3.736 -3.303; O 3.560 0.330 0.134; H 2.932 1.093 0.229; H 4.380 0.577 0.586; O 1.613 3.052 2.940; H 2.208 3.807 3.068; H 0.702 3.381 3.147; O -3.234 -0.947 1.790; H -2.965 -0.019 1.911; H -2.723 -1.241 1.001; O -0.121 5.686 1.152; H -0.102 5.081 0.377; H -0.440 5.129 1.889; O 0.210 -3.240 1.593; H -0.420 -3.033 2.331; H 0.434 -4.178 1.683; O -1.318 -1.895 -2.915; H -0.676 -1.168 -2.745; H -0.795 -2.606 -3.314; O 2.889 0.221 -2.605; H 2.820 1.164 -2.894; H 3.302 0.251 -1.716; O -1.704 -2.593 3.444; H -2.270 -1.963 2.933; H -1.349 -2.069 4.178; O 2.282 2.777 -3.425; H 1.323 2.793 -3.179; H 2.683 3.482 -2.895; O 2.170 0.381 3.166; H 2.798 0.205 2.446; H 2.092 1.363 3.192"}], "run_times": ["a search by a learned potential (OrbMol-v2, with a cheap continuum), with single points by B3LYP-D4 in C-PCM water in PySCF, 2 runs (3 to 19 atoms): 18 to 197 s each on 8 vCPUs (AMD EPYC).", "relaxation of the likeliest forms by B3LYP-D4 in C-PCM water, in PySCF (19 atoms): 597 s on 8 vCPUs (AMD EPYC).", "a search by a learned potential (OrbMol-v2, with a cheap continuum), with single points and forces by B3LYP-D4 in C-PCM water in PySCF (19 atoms): 230 s on 8 vCPUs (AMD EPYC).", "relaxation of the likeliest forms by B3LYP-D4 in C-PCM water, in PySCF, 2 runs (3 to 13 atoms): 17 to 123 s each on 4 vCPUs (AMD EPYC).", "vibrations by B3LYP-D4 in C-PCM water, in PySCF, 2 runs (3 to 13 atoms): 5 to 327 s each on 4 vCPUs (AMD EPYC).", "def2-TZVPD single points in PySCF, in four functionals in SMD water, and in ωB97M-V also in C-PCM and a vacuum, 10 runs (3 to 23 atoms): 11 to 2,213 s each on 4 vCPUs (AMD EPYC).", "vibrations by B3LYP-D4 in C-PCM water, in PySCF, 5 runs (13 to 23 atoms): 98 to 931 s each on 16 vCPUs (AMD EPYC, Intel Xeon).", "a search of outer waters by a learned potential (OrbMol-v2, with a cheap continuum), 8 runs (49 to 65 atoms): 794 to 1,402 s each on 32 vCPUs (AMD EPYC).", "relaxation with outer waters by B3LYP-D4 in C-PCM water, in PySCF, 6 runs (49 to 55 atoms): 631 to 1,263 s each on 16 vCPUs (AMD EPYC).", "vibrations with outer waters by B3LYP-D4 in C-PCM water, in PySCF, 21 runs (49 to 65 atoms): 943 to 4,146 s each on 32 vCPUs (AMD EPYC, Intel Xeon).", "def2-TZVPD single points in PySCF, in three functionals in SMD water, 6 runs (49 to 55 atoms): 929 to 1,498 s each on 16 vCPUs (AMD EPYC, Intel Xeon).", "a search by a learned potential (OrbMol-v2, with a cheap continuum), with single points by B3LYP-D4 in C-PCM water in PySCF (13 atoms): 95 s on 16 vCPUs (AMD EPYC).", "a search by a learned potential (OrbMol-v2, with a cheap continuum), with single points and forces by B3LYP-D4 in C-PCM water in PySCF (29 atoms): 952 s on 16 vCPUs (AMD EPYC).", "relaxation of the likeliest forms by B3LYP-D4 in C-PCM water, in PySCF, 2 runs (29 atoms): 352 to 1,450 s each on 16 vCPUs (AMD EPYC).", "def2-TZVPD single points in PySCF, in four functionals in SMD water, and in ωB97M-V also in C-PCM and a vacuum, 2 runs (26 to 29 atoms): 1,117 to 1,439 s each on 8 vCPUs (AMD EPYC).", "vibrations by B3LYP-D4 in C-PCM water, in PySCF (29 atoms): 1,686 s on 32 vCPUs (AMD EPYC).", "relaxation with outer waters by B3LYP-D4 in C-PCM water, in PySCF, 2 runs (59 to 65 atoms): 1,349 to 1,635 s each on 32 vCPUs (AMD EPYC).", "def2-TZVPD single points in PySCF, in three functionals in SMD water, 2 runs (59 to 65 atoms): 1,272 to 1,864 s each on 32 vCPUs (AMD EPYC)."]}